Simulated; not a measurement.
{"formula": "(BBrCl2)(BCl3)", "space_group": "Pm", "property": "spin–orbit splittings at the band edges", "method": {"name": "r²SCAN with spin–orbit coupling", "program": "dft", "known_error": "In our tests on 11 semiconductors with no atom heavier than tellurium, r²SCAN's split-off energies were typically 5% under the measured ones (in Carrier and Wei, arXiv:cond-mat/0403409), while its gaps are usually too narrow, and its spin splittings have had only one test against measurement (Sakano et al., arXiv:1205.3005)."}, "notes": ["The bands, and so the gap, were made self-consistent with spin–orbit coupling, with no atom moved.", "Coordinates of k are in the reciprocal axes of the conventional cell.", "The remaining notes are on the crystal's structure and ground state.", "In a crystal of molecules, the gap in r²SCAN+rVV10 was typically 35 to 45% narrower than by G₀W₀ in our tests."], "values": {"r²SCAN_gap_without_the_coupling_eV": 4.52, "r²SCAN_gap_with_the_coupling_eV": 4.5, "valence_top_at": "near k = (0.27, 0.29, 0.29)", "conduction_bottom_at": "near k = (0, 0.08, 0)", "valence_spin_splitting_meV": 6, "conduction_spin_splitting_meV": 2, "conduction_spin_splitting_coefficient_α_eV_Å": "under 0.05"}, "structure": {"cell": {"a": 6.066, "b": 6.432, "c": 6.082, "beta": 119.51}, "sites": [["B", "1a", 0, 0, 0], ["B", "1b", 0.3353, 0.5, 0.6761], ["Br", "1a", 0.319, 0, 0.302], ["Cl", "1a", -0.0111, 0, 0.7088], ["Cl", "1a", 0.7227, 0, 0.0177], ["Cl", "1b", 0.0415, 0.5, 0.4018], ["Cl", "1b", 0.3526, 0.5, 0.9704], ["Cl", "1b", 0.6127, 0.5, 0.6572]], "relaxed_in": "r²SCAN+rVV10", "starting_structure": "a calculated one from the Open Quantum Materials Database"}, "ground_state": {"method": "r²SCAN+rVV10", "program": "dft", "energy_above_hull_meV_per_atom": 2, "magnetic_order": "none"}, "notes_on_the_results": {"notes": ["Without the coupling, neither edge is a threefold level that lies clear of the other bands, so no split-off energy is given.", "Spins at the valence edge: the band's two branches lie 6.0 meV apart. The edge is a valley away from the k-points at which time reversal makes them meet, so it has no linear coefficient. Of such points the band comes nearest to the edge at the zone-boundary point k = (0, 0, 0.5), 38 meV lower, near which its branches part by 2αk, with α of 0.05 eV Å along [0 1 0], under 0.05 along [1 0 2], and next to nothing at right angles to both.", "Spins at the conduction edge: the band's two branches lie 2.1 meV apart. The edge lies 0.081 Å⁻¹ from Γ, where time reversal makes them meet, and under 1 meV lower than the band there. Near Γ they have no splitting that is linear in k, or one with a coefficient under 0.05 eV Å. The fit gives about 0.013, which is too small to be resolved here."]}, "run_times": {"this_property": ["r²SCAN single point, 2 runs (8 atoms): 10 s (48 k-points) and 33 s (180 k-points) on 4 vCPUs (Intel Xeon).", "r²SCAN single point with band energies, 2 runs (8 atoms, 48 k-points): 16 s (bands at 49 k-points) and 36 s (bands at 124 k-points) on 4 vCPUs (Intel Xeon).", "r²SCAN+SOC single point with band energies (8 atoms, 48 k-points, with a search for the band edges over many further k-points): 23 s on 16 vCPUs (Intel Xeon).", "Together these used 12 vCPU-minutes."]}}